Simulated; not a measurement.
{"formula": "RuS", "space_group": "P4/nmm", "property": "Bader charges", "method": {"name": "r²SCAN+rVV10, with Bader's analysis of the density", "program": "our DFT code", "known_error": "In our tests on over 100 crystals, our DFT code's and VASP's mean charges of an element differed by 0.01 e in the median, and by about 0.3 e at most, in perchlorates, where our DFT code's match a calculation with all the electrons."}, "notes": ["A Bader charge is not an oxidation state: in a salt it's usually smaller, and in an alloy it also counts how the atoms share the space.", "Our own script averages the atoms' charges, and gives any maximum of the density on a bond between two like atoms of a non-metal or metalloid to those atoms.", "Electrons between the atoms, as in an electride, count as an atom's unless the density has a maximum there."], "values": {"mean_charges_e": {"Ru": 0.42, "S": -0.42}, "mean_basin_volumes_Å3": {"Ru": 16.1, "S": 19.7}}, "structure": {"origin_choice": 2, "cell": {"a": 3.868, "c": 4.793}, "sites": [["Ru", "2a", 0.75, 0.25, 0], ["S", "2c", 0.25, 0.25, 0.2554]], "relaxed_in": "r²SCAN+rVV10", "starting_structure": "a calculated one from the Alexandria database"}, "ground_state": {"method": "r²SCAN+rVV10", "program": "our DFT code", "energy_above_hull_meV_per_atom": 147, "magnetic_order": "none"}, "run_times": {"this_property": ["Our DFT code, r²SCAN+rVV10 single point with Bader charges (4 atoms, 2,880 k-points): 15 s on 4 vCPUs (AMD EPYC)."]}}